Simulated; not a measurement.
{"formula": "Co3Sn(PO4)4", "space_group": "Pm", "property": "band gap", "method": {"name": "HSE06, without phonons or spin–orbit coupling, but for the values that name the coupling", "program": "dft", "known_error": "In our tests on 44 magnetic insulators of 3d metals, HSE06 missed the measured gap, mostly an edge of absorption, by 0.7 eV on average, and was usually too wide."}, "notes": ["Whether the gap is direct is judged in the zone of the magnetic cell, which is twice as large as the crystal's primitive cell and folds its bands.", "That is with the moments along c, and is only an estimate, since a magnet's band edges may be other states in the two methods.", "The remaining notes are on the crystal's structure and ground state.", "r²SCAN+U can choose the wrong magnetic order, or give one to a crystal that really has none."], "caution": "The crystal's structure or ground state is in some doubt; see the notes after the results.", "structure": {"cell": {"a": 4.814, "b": 5.828, "c": 9.818, "beta": 89.5}, "sites": [["Co", "1a", 0, 0, 0], ["Co", "1a", 0.3818, 0, 0.5077], ["Co", "1b", 0.5209, 0.5, 0.954], ["Sn", "1b", 0.8921, 0.5, 0.4477], ["P", "1a", 0.5509, 0, 0.8237], ["P", "1a", 0.8498, 0, 0.314], ["P", "1b", 0.0742, 0.5, 0.13], ["P", "1b", 0.3225, 0.5, 0.6404], ["O", "1a", 0.1538, 0, 0.3412], ["O", "1a", 0.2372, 0, 0.851], ["O", "1a", 0.6106, 0, 0.674], ["O", "1a", 0.7944, 0, 0.1606], ["O", "1b", 0.1414, 0.5, 0.2836], ["O", "1b", 0.2775, 0.5, 0.792], ["O", "1b", 0.6333, 0.5, 0.6083], ["O", "1b", 0.7617, 0.5, 0.1132], ["O", "2c", 0.222, 0.2944, 0.0595], ["O", "2c", 0.1712, 0.2975, 0.5654], ["O", "2c", 0.6951, 0.2069, 0.8984], ["O", "2c", 0.6945, 0.2075, 0.3834]], "relaxed_in": "r²SCAN+U (U = 2.3 eV on Co)", "starting_structure": "a calculated one from the Materials Project"}, "values": {"band_gap_eV": 1.63, "gap_type": "indirect", "least_direct_gap_eV": 1.7, "band_gap_with_spin_orbit_eV": 1.62, "sizes_of_the_largest_moments_within_atomic_spheres_μB": {"Co": 3.12, "O": 0.15}}, "ground_state": {"method": "r²SCAN+U", "program": "dft", "energy_above_hull_meV_per_atom": 49, "band_gap_eV": 0.71, "band_gap_with_spin_orbit_eV": 0.7, "magnetic_order": "antiferromagnetic", "kind_of_order_is_decided_in_this_method": false}, "notes_on_the_results": {"notes": ["The gap with spin–orbit coupling is HSE06's, less the 0.01 eV that the coupling takes from the gap in r²SCAN+U on this structure.", "The remaining notes are on the crystal's structure and ground state.", "Against the structure on which the magnetic orders were first compared, the lowest one's relaxation strains the crystal by up to 1.1% and shifts atoms by up to 0.08 Å."]}, "run_times": {"this_property": ["HSE06 single point with band energies (48 atoms, 18 k-points, bands at 6 k-points, spin-polarised): 94 s on 32 vCPUs (AMD EPYC)."]}}